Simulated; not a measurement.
{"formula": "Sr2ZnAs2", "space_group": "Cmc2_1", "property": "spontaneous polarisation and its reversal", "method": {"name": "r²SCAN+rVV10, by the Berry phase along a path from a relaxed non-polar structure, at 0 K", "program": "The DFT code, with our own scripts for that structure, the path, the branch and the barrier", "known_error": "In our tests on 22 ferroelectric phases, the polarisation at 0 K was typically 28% from the one measured at finite temperature and usually too high, by half or more in all five with barriers under 5 meV per atom. At worst it was 6.6 times the measured one in SrBi₂Ta₂O₉ and 3.5 times in Sn₂P₂S₆, or 1.9 and 2.3 times other published values, which we took up only after seeing those misses. No measurement tests the barrier or the field."}, "notes": ["The polarisation is the change from the reference, a non-polar structure halfway to the reversed crystal, on the one branch that the Berry phase follows over 7 points of a path from there to the crystal, which are interpolated and not relaxed. It is the charge that this route carries, and one that moves other atoms, or turns whole molecules, can give another size or the opposite sign.", "The reference was relaxed with its symmetry held, and is given with its own axes, origin and order of sites.", "The shifts of the crystal's sites run from the reference to the crystal, and are measured from the mean of the As atoms.", "The reference is the top of the path. Another route could be easier.", "The ideal field comes from the path's steepest slope of the energy against the polarisation, with the whole crystal turning over at once. Real crystals switch at far lower fields, by moving the walls between domains, if they don't break down first.", "Of four far references that were found, DFT was given only the two that a learned potential, PET-OMat, chose after relaxing each itself. No value here is the potential's."], "caution": "Some of these results are doubtful; see the notes after them.", "values": {"spontaneous_polarisation_μC_per_cm2": 11.0, "switching_barrier_upper_bound_meV_per_atom": 63.3, "polar_well_depth_upper_bound_meV_per_atom": 63.3, "ideal_switching_field_upper_bound_MV_per_cm": 46.0, "its_components_along_the_axes_μC_per_cm2": {"c": -11.0}, "quanta_between_branches_μC_per_cm2": {"c": 45.1}, "shifts_along_the_polarisation_Å": {"Sr1": 0.08, "Sr2": -0.52, "Zn": 0.86, "As1": 0.26, "As2": -0.26}, "reference_band_gap_eV": 0.59, "reference_energy_above_the_crystal_meV_per_atom": 63.3, "reference_structure": {"space_group": "Cmcm", "cell": {"a": 4.357, "b": 16.484, "c": 7.704}, "sites": [["Sr", "4a", 0, 0, 0], ["Sr", "4c", 0, 0.2015, 0.25], ["Zn", "4c", 0, 0.4101, 0.25], ["As", "4c", 0, 0.5633, 0.25], ["As", "4c", 0, 0.8362, 0.25]]}}, "structure": {"cell": {"a": 4.323, "b": 16.443, "c": 7.539}, "sites": [["Sr", "4a", 0, 0.0326, 0], ["Sr", "4a", 0, 0.2065, 0.3288], ["Zn", "4a", 0, 0.4075, 0.1462], ["As", "4a", 0, 0.1659, 0.7259], ["As", "4a", 0, 0.4372, 0.7949]], "relaxed_in": "r²SCAN+rVV10", "starting_structure": "a calculated one from the Open Quantum Materials Database"}, "ground_state": {"method": "r²SCAN+rVV10", "program": "dft", "energy_above_hull_meV_per_atom": 5, "magnetic_order": "none"}, "notes_on_the_results": {"notes": ["The path has a gap at every point that was calculated.", "The search went on to far references, which take a large shear, or a shift of over 1.2 Å for some atom or 0.56 Å as a root mean square. Their paths' values are printed only for comparison, since a real crystal may well not switch by so long a route.", "A far one, in space group P2_1/c, lies 148 meV per atom above the crystal. Its unrelaxed path's barrier is 180 meV per atom, and it carries 11.0 μC/cm².", "A far one, in space group P-1, lies 256 meV per atom above the crystal. It gives no polarisation, since it has no gap, or one under 0.15 eV, in r²SCAN+rVV10 (whose gaps are usually too narrow).", "The remaining notes are on the crystal's structure and ground state.", "The crystal lies 5 meV per atom above another structure of this formula, one built by analogy with a form of Ba₂ZnAs₂, in space group Ibam.", "At its size, the gap in r²SCAN+rVV10 is typically 20 to 40% too narrow, by our tests, and can be under half the real one."]}, "run_times": {"this_property": ["r²SCAN+rVV10 relaxation, 5 runs (10 atoms): from 7 s (60 k-points, 2 steps) to 24 s (72 k-points, 12 steps) on 16 vCPUs (AMD EPYC), summing to 74 s.", "r²SCAN+rVV10 single point (10 atoms, 160 k-points): 12 s on 4 vCPUs (AMD EPYC).", "r²SCAN+rVV10 single point, 2 runs (10 atoms): 8 s (144 k-points) and 20 s (350 k-points) on 16 vCPUs (AMD EPYC).", "r²SCAN+rVV10 single point with band energies, 2 runs (10 atoms): 13 s (80 k-points, bands at 83 k-points) and 13 s (36 k-points, bands at 92 k-points) on 16 vCPUs (AMD EPYC).", "r²SCAN+rVV10 single point with band energies, 2 runs (10 atoms): 12 s (80 k-points, bands at 4 k-points) and 19 s (36 k-points, bands at 32 k-points) on 4 vCPUs (AMD EPYC).", "r²SCAN+rVV10 single point with Berry-phase polarisation, 7 runs (10 atoms, 196 k-points): 79 s to 4.2 min each on 4 vCPUs (AMD EPYC), summing to 14 min.", "r²SCAN+rVV10 single point with Berry-phase polarisation, 10 runs (10 atoms, 196 k-points): 43 to 75 s each on 16 vCPUs (AMD EPYC), summing to 10 min.", "The learned potential PET-OMat, screening of polarisation-switching paths (10 atoms, 4 paths): 20 s on 4 vCPUs (Intel Xeon).", "Together these used 4.2 vCPU-hours."]}}